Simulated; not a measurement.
{"formula": "IrAg2Ga8", "space_group": "C2/m", "property": "Bader charges", "method": {"name": "r²SCAN, with Bader's analysis of the density", "program": "our DFT code", "known_error": "In our tests on over 100 crystals, our DFT code's and VASP's mean charges of an element differed by 0.01 e in the median, and by about 0.3 e at most, in perchlorates, where our DFT code's match a calculation with all the electrons."}, "notes": ["Sites are numbered by element in the order of the structure's list, and are given only where an element's atoms differ by 0.05 e or more.", "A Bader charge is not an oxidation state: in a salt it's usually smaller, and in an alloy it also counts how the atoms share the space.", "Our own script averages the atoms' charges, and gives any maximum of the density on a bond between two like atoms of a non-metal or metalloid to those atoms.", "Electrons between the atoms, as in an electride, count as an atom's unless the density has a maximum there.", "The values leave out spin–orbit coupling."], "structure": {"cell": {"a": 17.232, "b": 4.267, "c": 5.324, "beta": 95.64}, "sites": [["Ir", "2a", 0, 0, 0], ["Ag", "4i", 0.3141, 0, 0.4454], ["Ga", "4i", 0.1117, 0, 0.3308], ["Ga", "4i", 0.1298, 0, 0.8187], ["Ga", "4i", 0.2905, 0, 0.9232], ["Ga", "4i", 0.4931, 0, 0.2609]], "relaxed_in": "r²SCAN", "starting_structure": "a calculated one from the Alexandria database"}, "values": {"mean_charges_e": {"Ir": -1.34, "Ag": -0.25, "Ga": 0.23}, "charges_of_unlike_sites_e": {"Ga1": 0.33, "Ga2": 0.17, "Ga3": 0.03, "Ga4": 0.4}, "mean_basin_volumes_Å3": {"Ir": 22.6, "Ag": 19.8, "Ga": 16.6}}, "ground_state": {"method": "r²SCAN", "program": "our DFT code", "energy_above_hull_meV_per_atom": 64, "magnetic_order": "none"}, "run_times": {"this_property": ["Our DFT code, r²SCAN single point with Bader charges (11 atoms, 480 k-points): 21 s on 16 vCPUs (AMD EPYC)."]}}